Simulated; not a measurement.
{"formula": "MgVCoRu", "space_group": "F-43m", "property": "Bader charges", "method": {"name": "r²SCAN, with Bader's analysis of the density", "program": "our DFT code", "known_error": "In our tests on over 100 crystals, our DFT code's and VASP's mean charges of an element differed by 0.01 e in the median, and by about 0.3 e at most, in perchlorates, where our DFT code's match a calculation with all the electrons."}, "notes": ["A Bader charge is not an oxidation state: in a salt it's usually smaller, and in an alloy it also counts how the atoms share the space.", "Our own script averages the atoms' charges, and gives any maximum of the density on a bond between two like atoms of a non-metal or metalloid to those atoms.", "Electrons between the atoms, as in an electride, count as an atom's unless the density has a maximum there.", "The remaining notes are on the crystal's structure and ground state.", "r²SCAN puts the magnetic metals Cr, Fe and Co too low in energy beside many of their compounds, so one that has been made can seem unstable, most of all where that element is among its competing phases.", "r²SCAN can give a metal moments that are too large, or that the real one lacks, and can choose the wrong order."], "values": {"mean_charges_e": {"Mg": 1.58, "V": 1.0, "Co": -0.93, "Ru": -1.65}, "mean_basin_volumes_Å3": {"Mg": 4.6, "V": 10.3, "Co": 15.7, "Ru": 21.2}}, "structure": {"cell": {"a": 5.919}, "sites": [["Mg", "4a", 0, 0, 0], ["V", "4b", 0.5, 0.5, 0.5], ["Co", "4c", 0.25, 0.25, 0.25], ["Ru", "4d", 0.75, 0.75, 0.75]], "relaxed_in": "r²SCAN", "starting_structure": "a calculated one from the Alexandria database"}, "ground_state": {"method": "r²SCAN", "program": "our DFT code", "energy_above_hull_meV_per_atom": 104, "magnetic_order": "antiferromagnetic"}, "run_times": {"this_property": ["Our DFT code, r²SCAN single point with Bader charges (8 atoms, 2,048 k-points, spin-polarised): 2.6 min on 16 vCPUs (Intel Xeon)."]}}